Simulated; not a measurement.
{"formula": "SrLu2O4", "space_group": "Pnma", "property": "doping limits", "method": {"name": "r²SCAN supercells of the charged native defects, at one k-point, corrected for their size, and set against HSE06's band edges", "program": "VASP 6.6.1, with our DFT code for the band edges and the permittivity, and pydefect 0.10.1 for the correction", "known_error": "Where two crystals' limits differed by 0.75 eV or more, the one with the lower value had reached the higher measured carrier density in 26 of 26 p-type pairs, mostly against three oxides, and 36 of 47 n-type ones, and in wide gaps the limits can be too hopeful by 0.7 eV or more."}, "notes": ["The limits are from vacancies of Sr, Lu and O; interstitial Sr, Lu and O; the antisites O on Sr, O on Lu, Sr on O, Lu on O, Lu on Sr and Sr on Lu. Of the sites of O, only three were calculated. Net charges are in brackets, with any spin. With its electrons paired, each is taken at its usual charges, or, if it has none, at growing charges of both signs, up to one that is too great for it, and beyond 4 only as far as its ions' full charges lead. Unpaired electrons are tried where one of those states has a level for them. A listed state needn't be the defect's stable one anywhere in the gap, and at a high charge may include carriers that the host traps beside it. The supercell has 84 atoms, and its images lie 10.0 Å apart. There, at one mean-value k-point, away from Γ, VASP relaxed 97 defect structures with PBEsol, and then, with r²SCAN, each defect's best at each charge that it held. A relaxation stops, often at its first step in the second functional, once it is predicted to gain under 4 meV more in the first or 8 meV in the second, and that gain is counted. One that runs out of steps may have up to 50 meV left. The size correction (after Kumagai and Oba) uses a static permittivity of 15.9 to 17.7 by axis.", "A limit is the Fermi level at which the first of these native defects costs nothing, and says nothing of whether a dopant dissolves or is shallow.", "The remaining notes are on the crystal's structure and ground state.", "The gap in r²SCAN is typically 20 to 30% too narrow, by our tests."], "caution": "Some of these results are doubtful; see the notes after them.", "values": {"host_band_gap_eV": 5.3, "p_type_limit_above_valence_band_eV": 0.38, "n_type_limit_below_conduction_band_eV": 0.26, "growth_for_these_limits": "the best for each doping"}, "structure": {"cell": {"a": 9.965, "b": 3.331, "c": 11.73}, "sites": [["Sr", "4c", 0.2462, 0.25, 0.1508], ["Lu", "4c", 0.0739, 0.25, 0.3883], ["Lu", "4c", 0.0786, 0.25, 0.8912], ["O", "4c", 0.0757, 0.25, 0.5762], ["O", "4c", 0.2902, 0.25, 0.8306], ["O", "4c", 0.3776, 0.25, 0.521], ["O", "4c", 0.4816, 0.25, 0.2832]], "relaxed_in": "r²SCAN", "starting_structure": "a calculated one from the Open Quantum Materials Database"}, "ground_state": {"method": "r²SCAN", "program": "our DFT code", "energy_above_hull_meV_per_atom": 0, "magnetic_order": "none"}, "notes_on_the_results": {"notes": ["Aligned by the mean electrostatic potential, HSE06's valence-band top lies 0.94 eV below r²SCAN's, and its conduction-band bottom 0.30 eV above r²SCAN's, whose gap is 4.06 eV with the supercell's settings. The chemical potentials are bounded by the crystal's competing phases, calculated in our DFT code with r²SCAN at 0 K, and by O₂ at 1000 K and 1 bar, with free energies from CODATA and the NIST-JANAF tables. Any lower form of its own formula is ignored.", "p-type limit: 0.38 eV, counted from the valence-band top into the gap. With the Fermi level there, the O vacancy (2+) and Lu on Sr (+) cost nothing. This is in the growth that favours p-type doping most, with chemical potentials, counted from the elements at 0 K, of −4.92 eV for Sr, −8.06 eV for Lu and −1.10 eV for O, in equilibrium with O₂ gas at 1000 K and 1 bar.", "In that growth, with the Fermi level at the valence-band top, the formation energies, in the order in which the donors would pin it, are −0.75 eV for the O vacancy (2+), −0.38 eV for Lu on Sr (+), 2.15 eV for Sr on O (4+), 2.24 eV for interstitial Lu (3+), 4.42 eV for Lu on O (5+), 5.93 eV for Lu on O (4+, spin 1/2), 3.69 eV for interstitial Sr (2+), 5.61 eV for Sr on O (3+, spin 1/2), 2.06 eV for the O vacancy (+, spin 1/2), 8.31 eV for Lu on O (3+), 6.73 eV for interstitial Lu (2+, spin 1/2), 10.05 eV for Sr on O (2+), 5.64 eV for O on Lu (+), 12.27 eV for Lu on O (2+, spin 1/2), 14.69 eV for Sr on O (+, spin 1/2) and 16.77 eV for Lu on O (+). Around the O vacancy (2+), its 3 nearest Lu (at first 2.18 to 2.21 Å away) move about 0.25 Å outwards.", "n-type limit: 0.26 eV, counted from the conduction-band bottom into the gap. With the Fermi level there, the Sr vacancy (2−) costs nothing. This is in the growth that favours n-type doping most, with chemical potentials, counted from the elements at 0 K, of 0.00 eV for Sr, −0.45 eV for Lu and −6.14 eV for O, in equilibrium with elemental Sr and solid Lu₂O₃ from the Materials Project.", "In that growth, with the Fermi level at the conduction-band bottom, the formation energies, in the order in which the acceptors would pin it, are −0.53 eV for the Sr vacancy (2−), −0.14 eV for Sr on Lu (−), 0.37 eV for the Lu vacancy (3−), 1.88 eV for O on Lu (5−), 1.75 eV for O on Sr (4−), 1.28 eV for interstitial O (2−), 4.23 eV for O on Lu (4−, spin 1/2), 3.79 eV for O on Sr (3−, spin 1/2), 4.07 eV for the Lu vacancy (2−, spin 1/2), 7.42 eV for O on Lu (3−), 10.53 eV for Sr on O (4−), 6.37 eV for O on Sr (2−), 9.60 eV for Lu on O (3−), 9.94 eV for Sr on O (3−, spin 1/2), 3.90 eV for interstitial O (−, spin 1/2), 9.43 eV for Sr on O (2−), 9.45 eV for Lu on O (2−, spin 3/2), 10.53 eV for O on Lu (2−, spin 1/2), 9.03 eV for Lu on O (−), 9.37 eV for Sr on O (−, spin 1/2) and 14.32 eV for O on Lu (−). Where a defect costs more at a greater charge, by these energies it never takes that charge with the Fermi level in the gap. Around the Sr vacancy (2−), its 8 nearest O (at first 2.57 to 2.81 Å away) move about 0.15 Å outwards.", "HSE06 often falls short in a gap this wide. DD-RSH-CAM, a hybrid whose exact exchange follows the crystal's screening in r²SCAN, puts the band edges 6.8 eV apart, by our DFT code and without spin–orbit coupling. In oxides that is often 0.5 eV or more too wide. With its edges in place of HSE06's, the same defects would give a p-type limit of 1.39 eV and an n-type limit of 0.73 eV. In our tests on four oxides and nitrides, published n-type limits lay within about 0.2 eV of DD-RSH-CAM's, and three p-type ones between the two hybrids'.", "O on Sr (2+), O on Sr (+), O on Lu (3+) and O on Lu (2+) are left out, since each doesn't hold that charge here, and takes electrons from the valence band or from distant atoms. Whether a defect holds a charge was tested only in PBEsol or r²SCAN, so a state that is left out might be held with the Fermi level between r²SCAN's band edge and HSE06's. The p-type limit lies beyond r²SCAN's own band edge, so such a state could pin the Fermi level sooner. A hole or an electron in a wide orbital that is made of a band's own states is taken to move with that band's edge from r²SCAN to HSE06. The formation energies above include that change, which is 0.60 eV for Sr on O (4−), 0.60 eV for Sr on O (3−, spin 1/2) and 0.60 eV for Lu on O (2−, spin 3/2).", "The remaining notes are on the crystal's structure and ground state.", "Learned potentials relaxed some other structures of this formula and put them higher, and DFT didn't calculate them, so one may still be lower."]}, "run_times": {"this_property": ["Our DFT code, r²SCAN single point (28 atoms, 24 k-points): 17 s on 4 vCPUs (AMD EPYC).", "Our DFT code, HSE06 single point (28 atoms, 12 k-points): 86 s on 16 vCPUs (AMD EPYC).", "Our DFT code, r²SCAN single point with band energies (28 atoms, 48 k-points, bands at 4 k-points): 30 s on 4 vCPUs (AMD EPYC).", "Our DFT code, r²SCAN DFPT Γ-point phonons, permittivity and Born charges with their ground state (28 atoms, 24 k-points, further k-points of its own for the field's response): 2.2 min on 16 vCPUs (AMD EPYC).", "pydefect, finite-size charge corrections, 137 runs: 2 to 4 s each on 4 vCPUs, summing to 5.3 min.", "Our DFT code, r²SCAN DFPT permittivity and Born charges with their ground state (28 atoms, 24 k-points, further k-points of its own for the field's response): 74 s on 16 vCPUs (AMD EPYC).", "Our DFT code, RPA@r²SCAN dielectric matrix at one q-point with its ground state (28 atoms, 3 k-points, 1,624 empty bands, 150 eV screening cutoff): 67 s on 16 vCPUs (AMD EPYC).", "Our DFT code, DD-RSH-CAM single point (28 atoms, 12 k-points): 2.3 min on 16 vCPUs (AMD EPYC).", "Its runs, timed or not, include those on the perfect crystal, and any on an element, but not those behind its hull of competing phases."]}}